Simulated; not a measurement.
{"title": "Electromigration: the electrons' wind on Pd as it jumps into a vacancy of PdSi", "method": "Plane-wave PAW DFT, at 570 eV with a Fermi–Dirac smearing of 0.1 eV and no spin–orbit coupling, in a cell of 128 sites at the cold lattice. r²SCAN relaxed this named jump's ends, from shaken starts, and its path, by a nudged elastic band of five images that also tried three routes to the side, and searched its start and top for lower electronic states. Other routes through the crystal weren't searched here. On a spline through that band, and with no further relaxation, 11 images gave self-consistent Hamiltonians on 4×4×4 k-points, which the program projected on s, p and d orbitals on 2×2×2. The highest energy is that of a parabola through the top three. The wind is from our own script, and not from that program. It sets each Hamiltonian into the infinite crystal, solves for the scattered waves at the Fermi level (broadened by 0.06 eV) to all orders, fills them as a current would with one relaxation time for all, and sums their work on the atom and its yielding neighbours. Between images it interpolates the Hamiltonians by a cubic, and takes more points of that wherever the force peaks. PBEsol, RPBE and LAK take the same path, scaled to each one's own volume of the crystal, and start from the same spin state. This is a jump in the bulk, whereas atoms in a thin line mostly move along its boundaries and faces. LAK's energies aren't given.", "our tests": "From cells of 64 sites to ones of 108 or 125, r²SCAN's K changed by 1 to 11% for the own atoms of Al, Cu and Mo, by 9 µΩ·cm (over half of a value near zero) for Rh's, and by 40% for Ni in NiAl. From about 100 sites to twice as many, it changed by 7% for that jump and by 4% for one of Al in CuAl2. Twice as many images changed it by 2% or less for Mn in Cu and Nb in Al3Nb, by 3 and 12 µΩ·cm (17% and nearly all, of values near zero) for Ir in IrAl and Rh in RhSi, and by 6 to 48% for Co in Cu, Rh, Ir, W and Co2Si, whose electronic state seems to switch on the way. A band of 11 images changed it by at most 5% in five crooked jumps, and twice the broadening raised Mo's by 11%. On unrelaxed jumps in PBEsol, a rough second route through the program's own linear response gave the force at the top within about 15% in Cu and Al and 35% in Mo. The single relaxation time is untested, and matters most where electrons and holes nearly cancel.", "lab check": "This method missed its lab check. Against 14 firmly measured effective charges times resistivities, nearly all in noble or simple metals, the main method had the wrong sign in 1 (sodium, whose cold cell distorted), and erred by a factor of 1.7 on average, with a wrong sign counted as tenfold. Against 14 less certain ones it had the wrong sign in 4, and the factor was 3.3. In transition metals its sign was wrong in 3 of 4. Most measurements include the direct force, and laboratories differ severalfold. We found none for Ru, Mo, Rh, Ir, W or a compound.", "host": {"formula": "PdSi", "structure": "MnP type", "space group": "Pnma (62)", "a, b and c in r²SCAN, Å": [5.583, 3.447, 6.136]}, "jump": {"sites": "from the Pd site to another", "length, Å": 2.91, "in units of a, b and c": [-0.01, -0.5, -0.38], "its path, in r²SCAN": "With its copies this jump leads only along chains. By itself it then carries matter only that way, so K along the jump needn't be that of the drift."}, "result": {"about": "K is the current's work over the whole jump, divided by the jump's length, the charge e and the current density. It's negative where the atom is pushed along the electrons' flow, towards the anode, and K over the metal's resistivity is the wind's part of this jump's effective charge Z*. The field's direct force isn't in it. An element's measured Z* combines all the jumps that carry it through the crystal, and a solute's also has the flow of vacancies around it.", "the wind's coefficient K, in µΩ·cm, for a current along the jump": {"r²SCAN": -253, "PBEsol": -257, "RPBE": -250, "LAK": -245}, "K with the Fermi level 0.05 eV lower and higher, in r²SCAN": [-258, -249], "direction": "As calculated, with the current along the jump, the wind pushes it along the electrons' flow in each method, and their range is 5% of their mean. K's real sign may be the opposite, since this method often had the wrong sign against the few, uncertain measurements in transition metals.", "K for other currents, over the jump's length in their direction, in r²SCAN": {"along b": -366, "along c": -193}, "the size of its mean force at 10 MA/cm², in r²SCAN, eV/µm": 0.25, "the highest energy over the start, with no current, eV": {"r²SCAN": 1.59, "PBEsol": 1.6, "RPBE": 1.41}, "rates": {"about": "The common logarithm of (kT/h) exp(−E/kT), per second, for this jump once the vacancy is there, with the highest energy as E. The prefactor is assumed, so it may be a power of ten or two off. In our tests, larger cells changed such barriers by up to 7%, or by up to about 2.5 powers of ten at 105 °C.", "105 °C": {"r²SCAN": -8.3, "PBEsol": -8.4, "RPBE": -5.9}, "400 °C": {"r²SCAN": 1.2, "PBEsol": 1.2, "RPBE": 2.6}}}, "along the path, in r²SCAN": {"the atom's progress along the jump at each image, Å": [0.04, 0.26, 0.5, 0.79, 1.1, 1.42, 1.75, 2.07, 2.38, 2.64, 2.87], "energy at each image, eV": [0.0, 0.13, 0.49, 1.0, 1.43, 1.59, 1.46, 1.02, 0.49, 0.12, 0.0], "K in each stretch between images, µΩ·cm": [183, 30, -209, -395, -546, -605, -518, -291, -28, 139], "its nearest atoms in r²SCAN, Å": {"at the start": ["1 Si at 2.43", "1 Si at 2.44", "1 Si at 2.50", "1 Si at 2.51", "1 Si at 2.54", "1 Si at 2.60", "1 Pd at 2.88", "2 Pd at 2.89"], "at the top": ["1 Si at 2.28", "1 Si at 2.36", "1 Si at 2.50", "1 Pd at 2.70", "1 Si at 2.74"]}, "the whole defect's resistivity, µΩ·cm per at.%": {"by our script, with Ziman's formula, along the jump": {"at the start": 21.0, "at the middle image": 43.7}, "at the start, as a mean over directions": {"by that formula": 19.0, "by the program's own solver, in r²SCAN": 17.7}}}, "series": ["The electrons' wind on the host atoms in conductors for wiring"], "structures, in r²SCAN": {"crystal": {"primitive vectors, Å": [[0.0, -3.4474, 0.0], [-5.5831, 0.0, 0.0], [0.0, 0.0, -6.136]], "atoms, Å": ["Si -4.6011 -2.5855 -2.626", "Si -0.982 -0.8618 -3.51", "Si -1.8096 -2.5855 -0.442", "Si -3.7735 -0.8618 -5.6939", "Pd -5.5667 -2.5855 -4.9632", "Pd -0.0164 -0.8618 -1.1728", "Pd -2.7752 -2.5855 -4.2407", "Pd -2.8079 -0.8618 -1.8952"], "supercell, in primitive vectors": [[-2, 2, 0], [-2, -2, 0], [-2, 0, 2]]}, "the jump's two sites, Å": [[-5.5667, -2.5855, -4.9632], [-5.5995, -4.3092, -7.3087]], "the atom and its nearest at the start, from its first site": ["Pd -0.003 -0.058 -0.011", "Si -1.796 -0.01 -1.645", "Si -1.012 -1.725 1.453", "Si -0.989 1.71 1.449", "Si 1.697 -1.724 -0.804", "Si 0.968 0.002 2.332", "Si 1.784 1.693 -0.734", "Pd -2.789 0.005 0.717", "Pd 2.792 -0.021 0.716", "Pd -0.023 1.627 -2.361", "Pd -0.002 -3.394 -0.009", "Pd 0.007 3.428 -0.018", "Si 0.922 -0.167 -3.744", "Si 3.754 0.006 -1.606", "Pd -0.033 -1.722 3.773", "Si -1.798 -3.443 -1.644", "Pd -0.029 1.717 3.787", "Si -3.783 -1.724 -0.724", "Si -3.773 1.721 -0.747", "Si 0.969 -3.449 2.333", "Si -1.806 3.435 -1.626"], "the atom and its nearest at the top, from its first site": ["Pd 0.326 -0.661 -1.302", "Si 2.08 -1.954 -0.624", "Si -1.912 0.023 -1.611", "Si 0.909 -0.151 -3.682", "Pd -0.064 1.764 -2.429", "Si 1.682 1.646 -0.729", "Pd 0.024 -3.301 0.007", "Si -0.925 -1.456 1.281", "Pd 2.751 -1.726 -3.007", "Pd 2.797 -0.001 0.686", "Si -1.765 -3.393 -1.641", "Si 3.779 0.054 -1.619", "Si 0.871 0.032 2.144", "Si -0.913 -1.777 -4.496", "Si 0.898 -3.278 -3.768", "Si -0.963 1.571 1.418", "Pd -2.837 -1.729 -3.057", "Pd -2.818 0.028 0.696", "Pd 2.755 1.759 -3.069", "Pd -0.006 3.361 0.008", "Si -3.782 -1.732 -0.743"]}, "run_times": ["r²SCAN relaxation of the perfect crystal (8 atoms): 34 s on 8 vCPUs (AMD EPYC).", "r²SCAN relaxations and nudged elastic band in the DFT code, in which at least one calculation stopped for want of memory (127 atoms): 5,137 s on 16 vCPUs (AMD EPYC).", "r²SCAN relaxations and nudged elastic band in the DFT code (127 atoms): 205 s on one H100.", "r²SCAN single points along a jump, with their models in local orbitals, in the DFT code (127 atoms): 8,865 s on 32 vCPUs (AMD EPYC 9755).", "PBEsol stresses of the perfect crystal, for its volume, in the DFT code (8 atoms): 67 s on 8 vCPUs (Intel Xeon).", "PBEsol single points along a jump, with their models in local orbitals, in the DFT code (127 atoms): 3,825 s on 32 vCPUs (AMD EPYC).", "RPBE stresses of the perfect crystal, for its volume, in the DFT code (8 atoms): 67 s on 8 vCPUs (Intel Xeon).", "RPBE single points along a jump, with their models in local orbitals, in the DFT code (127 atoms): 10,025 s on 32 vCPUs (Intel Xeon).", "LAK stresses of the perfect crystal, for its volume, in the DFT code (8 atoms): 85 s on 8 vCPUs (AMD EPYC).", "LAK single points along a jump, with their models in local orbitals, in the DFT code (127 atoms): 3,760 s on 32 vCPUs (AMD EPYC).", "r²SCAN residual resistivity in the DFT code (127 atoms): 970 s on 16 vCPUs (Intel Xeon)."]}